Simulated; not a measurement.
{"formula": "Cs8CmO6", "space_group": "P-1", "property": "Bader charges", "method": {"name": "r²SCAN+rVV10, with Bader's analysis of the density", "program": "our DFT code", "known_error": "In our tests on over 100 crystals, our DFT code's and VASP's mean charges of an element differed by 0.01 e in the median, and by about 0.3 e at most, in perchlorates, where our DFT code's match a calculation with all the electrons."}, "notes": ["Sites are numbered by element in the order of the structure's list, and are given only where an element's atoms differ by 0.05 e or more.", "A Bader charge is not an oxidation state: in a salt it's usually smaller, and in an alloy it also counts how the atoms share the space.", "Our own script averages the atoms' charges, and gives any maximum of the density on a bond between two like atoms of a non-metal or metalloid to those atoms.", "The values leave out spin–orbit coupling.", "The remaining notes are on the crystal's structure and ground state.", "Nearly all the compounds of Cm from which the hull is built are copies of like elements' compounds, so a missing competing phase is likelier than usual.", "A partly filled 5f shell has several states in r²SCAN, and a calculation can end in one that is up to 0.1 eV per atom above the lowest, with another gap and another ranking of the magnetic orders. An order of the 5f electrons can distort a crystal far more here than it really does: in our tests it strained a cubic one by 3.5%.", "The ground state's moments on curium are the spins alone, without the orbital moments that spin–orbit coupling brings. The real moments on curium, and their order, may be quite different, or they may vanish.", "r²SCAN puts the filled 5f levels of curium too high and the empty ones too low, so the real gap may be much wider than r²SCAN's, as it was by 1.5 to 2 eV in our tests of three dioxides.", "r²SCAN+rVV10 can choose the wrong magnetic order, or give one to a crystal that really has none."], "caution": "The crystal's structure or ground state is in some doubt; see the notes after the results.", "values": {"mean_charges_e": {"Cs": 0.73, "Cm": 2.2, "O": -1.34}, "charges_of_unlike_sites_e": {"Cs1": 0.71, "Cs2": 0.71, "Cs3": 0.79, "Cs4": 0.7, "O1": -1.38, "O2": -1.24, "O3": -1.38}, "mean_basin_volumes_Å3": {"Cs": 36.3, "Cm": 16.7, "O": 16.9}}, "structure": {"cell": {"a": 7.158, "b": 7.186, "c": 10.037, "alpha": 110.74, "beta": 90.11, "gamma": 119.87}, "sites": [["Cs", "2i", 0.1017, 0.5502, 0.3168], ["Cs", "2i", 0.2391, 0.1324, 0.6822], ["Cs", "2i", 0.3275, 0.655, 0], ["Cs", "2i", 0.4475, 0.2053, 0.3086], ["Cm", "1a", 0, 0, 0], ["O", "2i", 0.0504, 0.8452, 0.1651], ["O", "2i", 0.199, 0.9123, 0.8654], ["O", "2i", 0.3128, 0.3736, 0.1642]], "relaxed_in": "r²SCAN+rVV10", "starting_structure": "a guess, made by putting other elements into another crystal's structure, with its cell estimated from like compounds, by learned potentials and a fit to DFT's volumes"}, "ground_state": {"method": "r²SCAN+rVV10", "program": "our DFT code", "energy_above_hull_meV_per_atom": 38, "magnetic_order": "ferromagnetic", "kind_of_order_is_decided_in_this_method": false}, "notes_on_the_results": {"notes": ["The remaining notes are on the crystal's structure and ground state.", "The crystal's relaxation began in space group R-3 with 15 atoms in the primitive cell, and didn't keep that symmetry.", "The magnetic order is undecided, since the lowest states are too close to rank with confidence. The spins lie 7.2 Å or more apart and hardly couple, so they would be paramagnetic at all but the lowest temperatures."]}, "run_times": {"this_property": ["Our DFT code, r²SCAN+rVV10 single point with Bader charges (15 atoms, 108 k-points, spin-polarised): 60 s on 16 vCPUs (Intel Xeon)."]}}